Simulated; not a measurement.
{"formula": "Ag6TaVS8", "space_group": "P-4m2", "property": "lattice thermal conductivity", "of": {"temperature_K": 300}, "method": {"name": "the phonons' Boltzmann equation with three-phonon, four-phonon and isotope scattering, and wave-like tunnelling between branches, on forces from r²SCAN+rVV10", "program": "The DFT code, phono3py 4.13 and FourPhonon 1.3, with our own scripts for the force constants", "known_error": "In our test of r²SCAN near 300 K on 7 crystals with such strongly damped phonons, it was typically a factor of 1.4 from the measured value, and mostly too low."}, "notes": ["Ta and V are ordered here on sites with like surroundings, over which a real sample may mix them at random. The conductivity is the ordered model's. Scattering by disorder is left out, so the disordered alloy's may be several times lower, above all where it mixes unlike masses.", "The conductivity is a mean over directions, for the perfect lattice as it is at 0 K, whether or not that survives to this temperature.", "The force constants were fitted to the forces in 86 randomly displaced supercells, with Born charges found by perturbation theory with r²SCAN.", "The strongest bonds set the cubic forces' share, which says little of a loosely held atom.", "The carriers' medians are weighted by the heat that each mode carries, and that of the free path needn't be the product of the other two. These medians follow whichever modes still carry the heat, so more scattering can raise them.", "Branches are counted from the lowest at each wavevector.", "The phonons' mesh has 441 wavevectors, and a listed mode's share of the heat is that of all its equivalent wavevectors together. The modes nearest Γ also stand for the longer waves that the mesh misses, so their shares, and those of the lowest frequencies, depend on the mesh. The four-phonon rates are sampled at random, so the lifetime and share of a mode that is scattered mostly that way can be far off.", "Tunnelling between branches is in the conductivity, and is left out of the shares of the heat and of the medians.", "An element's sites are numbered in the order in which the structure lists them.", "Wavevectors q are in the reciprocal axes of the conventional cell.", "The values leave out spin–orbit coupling.", "The remaining notes are on the crystal's structure and ground state.", "r²SCAN+rVV10 puts Cu's and Ag's filled d levels too high, so such a compound's gap is typically 0.6 to 1.1 eV too narrow, and can close."], "caution": "Some of these results are doubtful; see the notes after them.", "values": {"conductivity_W_per_m_K": 1.3, "conductivity_by_axis_W_per_m_K": {"a": 1.2, "b": 1.2, "c": 1.3}, "isotopically_pure_conductivity_W_per_m_K": 1.3, "conductivity_in_100_nm_grains_W_per_m_K": 0.84, "conductivity_by_axis_within_one_100_nm_grain_W_per_m_K": {"a": 0.81, "b": 0.81, "c": 0.9}, "frequency_below_which_heat_is_carried_in_100_nm_grains_cm-1": {"50%": 23, "90%": 48}, "percent_of_heat_by_the_lowest_three_branches_in_100_nm_grains": 55, "lattice_thermal_diffusivity_mm2_per_s": 0.89, "isochoric_heat_capacity_MJ_per_m3_K": 1.42, "heat_carriers": {"median_free_path_nm": 48, "median_speed_km_per_s": 1.6, "median_lifetime_ps": 26, "percent_of_heat_capacity_that_carries_half_the_heat": 0.53}, "frequency_below_which_heat_is_carried_cm-1": {"50%": 21, "90%": 43}, "percent_of_heat_by_frequency_cm-1": {"0 to 10": 11, "10 to 20": 36, "20 to 30": 35, "30 to 40": 6, "40 to 50": 7, "50 to 60": 3, "over 60": 2}, "percent_of_heat_by_branch": {"1": 30, "2": 20, "3": 9, "4": 22, "5": 4, "6": 1, "7 to 48": 13}, "modes_that_carry_the_most_heat": [{"branch": 4, "at": "q = (1/7, 0, 0)", "equivalent_wavevectors": 4, "frequency_cm-1": 17, "speed_km_per_s": 2.8, "lifetime_ps": 63, "percent_of_heat": 6.8}, {"branch": 4, "at": "q = (1/7, 0, 1/9)", "equivalent_wavevectors": 8, "frequency_cm-1": 23, "speed_km_per_s": 2.8, "lifetime_ps": 30, "percent_of_heat": 5.7}, {"branch": 1, "at": "q = (1/7, 0, 1/9)", "equivalent_wavevectors": 8, "frequency_cm-1": 13, "speed_km_per_s": 1.8, "lifetime_ps": 62, "percent_of_heat": 5.0}, {"branch": 2, "at": "q = (1/7, 0, 0)", "equivalent_wavevectors": 4, "frequency_cm-1": 12, "speed_km_per_s": 2.1, "lifetime_ps": 86, "percent_of_heat": 5.0}, {"branch": 1, "at": "q = (1/7, 0, 0)", "equivalent_wavevectors": 4, "frequency_cm-1": 6, "speed_km_per_s": 1.1, "lifetime_ps": 220, "percent_of_heat": 3.7}, {"branch": 1, "at": "q = (2/7, 1/7, 1/9)", "equivalent_wavevectors": 16, "frequency_cm-1": 18, "speed_km_per_s": 1.6, "lifetime_ps": 37, "percent_of_heat": 3.5}, {"branch": 4, "at": "q = (0, 0, 1/9)", "equivalent_wavevectors": 2, "frequency_cm-1": 21, "speed_km_per_s": 3.3, "lifetime_ps": 40, "percent_of_heat": 3.3}, {"branch": 2, "at": "q = (1/7, 0, 1/9)", "equivalent_wavevectors": 8, "frequency_cm-1": 16, "speed_km_per_s": 1.9, "lifetime_ps": 34, "percent_of_heat": 3.0}], "heat_capacity_weighted_anharmonic_linewidth_percent_of_frequency": 5.6, "cubic_forces_at_classical_thermal_displacements_percent_of_harmonic": 21, "four_phonon_percent_of_heat_carrying_phonons_scattering": 40, "tunnelling_percent_of_conductivity": 9}, "structure": {"cell": {"a": 8.437, "c": 5.973}, "sites": [["Ag", "1a", 0, 0, 0], ["Ag", "1b", 0.5, 0.5, 0], ["Ag", "4i", 0.2479, 0.2479, 0.5], ["Ta", "1c", 0.5, 0.5, 0.5], ["V", "1d", 0, 0, 0.5], ["S", "4j", 0.2159, 0, 0.2827], ["S", "4k", 0.2738, 0.5, 0.2752]], "relaxed_in": "r²SCAN+rVV10", "starting_structure": "a calculated one from the Open Quantum Materials Database"}, "ground_state": {"method": "r²SCAN+rVV10", "program": "dft", "energy_above_hull_meV_per_atom": 46, "magnetic_order": "none"}, "notes_on_the_results": {"notes": ["The conductivity would be 77% higher without four-phonon scattering, and unchanged in the relaxation-time approximation.", "Our own correction for the longest sound waves, which phono3py's mesh samples poorly, gives 16% of the conductivity.", "The grains' walls are taken to scatter every phonon. The conductivity in grains includes 0.12 W/(m K) of tunnelling, which was calculated again with the walls' scattering added to the modes' widths. The values by axis within one grain include tunnelling.", "Tunnelling isn't calculated again for the mean values without four-phonon scattering and with one isotope of each element, but is held at 0.12 W/(m K).", "By the fitted force constants, the lowest optical mode at Γ is 13 cm⁻¹, moving the atoms mostly perpendicular to c, with 86% of its kinetic energy on Ag (86% on Ag3) and 14% on S; and the lowest mode of the waves that double the cell, at A, is 13 cm⁻¹, with 86% of its kinetic energy on Ag (42% on Ag3 and 25% on Ag2) and 14% on S. Under 40 cm⁻¹ the fit can be off by tens of cm⁻¹, and can hide a weak instability. A mode can be low because its atoms are heavy, so these shares needn't show which atom is held most loosely.", "At 300 K its phonons are strongly damped. Heat then also shifts their frequencies, which is left out, and can change the value by a third or more.", "A separate calculation of its harmonic spectrum, by frozen waves, found no imaginary mode at its own wavevectors."]}, "run_times": {"this_property": ["Drawing of randomly displaced supercells: 2 s on 4 vCPUs (Intel Xeon).", "r²SCAN+rVV10 single point, 90 runs: from 10 s (64 atoms, 4 k-points) to 42 s (80 atoms, 9 k-points) on 16 vCPUs (AMD EPYC), summing to 30 min.", "r²SCAN DFPT permittivity and Born charges with their ground state (16 atoms, 54 k-points, further k-points of its own for the field's response): 21 s on 16 vCPUs (AMD EPYC).", "phono3py and FourPhonon, phonon Boltzmann transport with three-phonon scattering and randomly sampled four-phonon processes, after a fit of force constants to given forces (16 atoms, 441 three-phonon q-points): 2.4 min on 16 vCPUs (Intel Xeon).", "Together these used 8.9 vCPU-hours."]}}